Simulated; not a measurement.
{"formula": "SO2Cl2", "space_group": "Fdd2", "property": "relaxed structure and formation energy", "method": {"name": "r²SCAN+rVV10", "program": "dft", "known_error": "On crystals of molecules or chains in our tests, it missed measured formation enthalpies by 0.07 eV per atom and volumes by 3% on average. Its competing phases and elements may have used any of our builds. Put on one zero, their energies agreed within 0.13 meV per atom in nine of ten, but about one magnetic run in fifty ended in another state."}, "notes": ["A learned potential took the relaxation's first steps, and DFT finished it. No distortion of lower symmetry was looked for, except any that an order of spins or orbitals brings, so the crystal may be unstable against one.", "The hull is built from a list of measured and predicted phases of these elements, in the same method. Most of those were relaxed by a learned potential and then loosely by DFT, which in a few left the potential's cell as it was.", "The cohesive energy is relative to free atoms, and not to free molecules.", "Our list of phases has no other structure of this formula, so none was compared.", "In a crystal of molecules, the gap in r²SCAN+rVV10 was typically 35 to 45% narrower than by G₀W₀ in our tests."], "structure": {"cell": {"a": 9.99, "b": 14.542, "c": 5.701}, "sites": [["S", "8a", 0, 0, 0], ["Cl", "16b", 0.1077, 0.206, 0.4736], ["O", "16b", 0.0512, 0.0781, 0.8792]], "relaxed_in": "r²SCAN+rVV10", "before_relaxation": {"source": "a calculated one from the Materials Project", "space_group": "Fdd2", "cell": {"a": 10.445, "b": 15.464, "c": 5.51}, "sites": [["S", "8a", 0, 0, 0], ["Cl", "16b", 0.1189, 0.2027, 0.4808], ["O", "16b", 0.0559, 0.0707, 0.8752]]}}, "values": {"formation_energy_eV_per_atom": -0.866, "energy_above_hull_meV_per_atom": 0, "cohesive_energy_eV_per_atom": 3.15, "band_gap_eV": 4.32, "gap_is_direct": true, "least_direct_gap_eV": 4.32, "density_g_per_cm3": 2.16, "volume_Å3_per_atom": 20.7, "magnetic_order": "none", "dimensions_of_bonding": 0, "is_polar": true, "nearest_neighbours_Å": {"S–O": 1.42, "S–Cl": 2.01}, "neighbours": {"S": "2 O at 1.42 Å (122° apart) and 2 Cl at 2.01 Å", "Cl": "1 S at 2.01 Å", "O": "1 S at 1.42 Å"}, "lowest_mixture_of_other_formulas": [{"formula": "SO3", "space_group": "P2_1/c", "share_of_atoms": 0.4, "formation_energy_eV_per_atom": -1.164, "structure_is_from": "the Materials Project"}, {"formula": "SOCl2", "space_group": "P2_1/c", "share_of_atoms": 0.4, "formation_energy_eV_per_atom": -0.704, "structure_is_from": "the Materials Project"}, {"formula": "Cl2", "space_group": "Cmce", "share_of_atoms": 0.2, "formation_energy_eV_per_atom": -0.207, "structure_is_from": "the Materials Project"}], "energy_above_that_mixture_meV_per_atom": -78}, "notes_on_the_results": {"notes": ["The strongest bonds, judged by their lengths, form separate SO₂Cl₂ groups, and the shortest contact between those is Cl–O at 3.02 Å.", "The formation energy is relative to orthorhombic S₈, Cl₂ molecules and O₂ molecules.", "No moments survive from a start with parallel spins.", "The band gap is direct, at Γ. The valence bands are as high at a point near k = (0, 0.5, 0), to within 0.01 eV. Here k is in the reciprocal axes of the conventional cell."]}, "run_times": {"relaxation_and_ground_state": ["r²SCAN+rVV10 single point (10 atoms, 48 k-points, spin-polarised): 19 s on 4 vCPUs (AMD EPYC).", "r²SCAN+rVV10 relaxation, 2 runs (10 atoms, 48 k-points): 8 s (2 steps) and 34 s (10 steps) on 4 vCPUs (AMD EPYC).", "r²SCAN+rVV10 relaxation (10 atoms, 240 k-points, 2 steps): 7 s on 16 vCPUs (AMD EPYC).", "r²SCAN+rVV10 single point with band energies, 2 runs (10 atoms, 48 k-points): 9 s (bands at 21 k-points) and 20 s (bands at 59 k-points) on 4 vCPUs (AMD EPYC).", "Together these used 7.9 vCPU-minutes."]}}